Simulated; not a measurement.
{"formula": "Ti4In5Al2", "space_group": "P2/m", "property": "magnetic moments under pressure", "method": {"name": "r²SCAN, from cells of slightly less and more volume with the shape and atoms relaxed, at 0 K", "program": "dft", "known_error": "In our tests of r²SCAN on three strongly magnetic metals, the net moment's fall with pressure was within 12% of the measured one in two of them, but three times too small in YFe₂, and in 29 crystals whose d ln m/d ln V was 1 or more, another meta-GGA found no magnetic order in half, and typically differed by a factor of two in the rest."}, "caution": "The crystal's structure or ground state is in some doubt; see the notes after the results.", "structure": {"cell": {"a": 7.467, "b": 3.056, "c": 9.252, "beta": 94.93}, "sites": [["Ti", "2m", 0.2618, 0, 0.5672], ["Ti", "2m", 0.3101, 0, 0.1334], ["In", "1b", 0, 0.5, 0], ["In", "2n", 0.0483, 0.5, 0.3267], ["In", "2n", 0.343, 0.5, 0.8558], ["Al", "2n", 0.427, 0.5, 0.3682]], "relaxed_in": "r²SCAN", "starting_structure": "a calculated one from the Alexandria database"}, "values": {"log_moment_slope_with_log_volume": 5.92, "hydrostatic_bulk_modulus_GPa": 89.9}, "ground_state": {"method": "r²SCAN", "program": "dft", "energy_above_hull_meV_per_atom": 56, "magnetic_order": "antiferromagnetic"}, "notes_on_the_results": {"notes": ["With 2% less and more volume (steps of 0.02 in ln V), and the shape and atoms relaxed, in the same magnetic order, the pressure changes by +1.89 and −1.71 GPa, which is a bulk modulus of 89.9 GPa. Each 1% of volume changes a by 0.39%, b by 0.33% and c by 0.28%, and the angles too.", "The integral of the spin density's size, which is 0.30 μB per atom, changes by −11.69% when squeezed and by +12.01% when stretched, so d ln m/d ln V is 5.92.", "The remaining notes are on the crystal's structure and ground state.", "Only some starts reach its moments, and DFT often gives such a metal moments that the real one lacks, so this one's may not be real."]}, "run_times": {"this_property": ["r²SCAN relaxation in a fixed cell, 7 runs (22 atoms, 240 k-points, spin-polarised): from 29 s (1 step) to 2.6 min (4 steps) on 16 vCPUs, summing to 11 min."]}}